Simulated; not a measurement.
{"formula": "Ag2WO2F4", "space_group": "Pbcn", "property": "band gap under pressure", "method": {"name": "r²SCAN, from cells of slightly less and more volume with the shape and atoms relaxed, at 0 K", "program": "dft", "known_error": "In our tests of r²SCAN on nine mostly stiff crystals without moments, the gap's dE/d ln V was on average 1.0 eV from the measured one and its dE/dP 7 meV per GPa, though a soft crystal's error per GPa can be many times that."}, "notes": ["The slopes leave out spin–orbit coupling, which can change them.", "The remaining notes are on the crystal's structure and ground state.", "r²SCAN puts Cu's and Ag's filled d levels too high, so such a compound's gap is typically 1 to 2 eV too narrow, and can close."], "caution": "Some of these results are doubtful; see the notes after them.", "values": {"gap_slope_with_pressure_meV_per_GPa": -71.2, "gap_slope_with_log_volume_eV": 3.45, "least_direct_gap_slope_with_log_volume_eV": 3.45, "hydrostatic_bulk_modulus_GPa": 48.4}, "structure": {"cell": {"a": 5.121, "b": 20.084, "c": 5.334}, "sites": [["Ag", "4c", 0, 0.0391, 0.25], ["Ag", "4c", 0, 0.7355, 0.25], ["W", "4c", 0, 0.3945, 0.25], ["O", "8d", 0.2178, 0.4489, 0.1035], ["F", "8d", 0.1973, 0.3146, 0.1029], ["F", "8d", 0.2149, 0.376, 0.5351]], "relaxed_in": "r²SCAN", "starting_structure": "a guess, made by putting other elements into another crystal's structure, and relaxing or resizing it with learned potentials"}, "ground_state": {"method": "r²SCAN", "program": "dft", "energy_above_hull_meV_per_atom": 0, "band_gap_eV": 2.86, "band_gap_with_spin_orbit_eV": 2.77, "magnetic_order": "none"}, "notes_on_the_results": {"notes": ["With 2% less and more volume (steps of 0.02 in ln V), and the shape and atoms relaxed, the pressure changes by +1.02 and −0.92 GPa, which is a bulk modulus of 48.4 GPa. Each 1% of volume changes a by 0.64%, b by −0.18% and c by 0.54%.", "The r²SCAN gap changes by −68 meV when squeezed and by +70 meV when stretched, so dE/d ln V is 3.45 eV and dE/dP is −71.2 meV per GPa.", "The gap stays direct, so the least direct gap has nearly the same slope.", "Its elastic constants didn't settle whether the structure is mechanically stable, and these results are for it with its symmetry kept."]}, "run_times": {"this_property": ["r²SCAN relaxation in a fixed cell, 8 runs (36 atoms, 72 k-points): from 19 s (2 steps) to 54 s (5 steps) on 16 vCPUs, summing to 5.0 min.", "r²SCAN single point with band energies, 3 runs (36 atoms, bands at 25 k-points): from 8 s (24 k-points) to 12 s (18 k-points) on 16 vCPUs (AMD EPYC), summing to 28 s.", "Together these used 88 vCPU-minutes."]}}